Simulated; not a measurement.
{"formula": "K4Ti2(O2)2F8·H2O", "space_group": "C2/c", "property": "effective masses", "method": {"name": "r²SCAN without spin–orbit coupling or phonons, as the bare bands' conductivity masses, averaged over each edge's carriers at 300 K", "program": "The DFT code and BoltzTraP2 26.3.1"}, "notes": ["A carrier's mass is the harmonic mean over directions.", "The distance to the next band is the least at one k-point, among the states within 0.1 eV of the edge.", "A density-of-states mass gives the effective density of states at 300 K, and can lie under the conductivity mass where a band isn't parabolic.", "Values are capped at 50 mₑ. A heavier mass is only rough, and the interpolation's noise can make it far too light.", "Coordinates of k are in the reciprocal axes of the conventional cell.", "The remaining notes are on the crystal's structure and ground state.", "In a wide-gap oxide of Ti, V, Nb, Ta, Mo or W, the gap in r²SCAN is typically 0 to 15% below the measured edge of absorption, by our tests."], "caution": "Some of these results are doubtful; see the notes after them.", "values": {"electron_mass_mₑ": "over 50", "electron_masses_by_direction_mₑ": {"at 11° from the normal to the ab plane": "over 50", "at 11° from a": "over 50", "along b": "over 50"}, "electron_density_of_states_mass_mₑ": 34, "effective_density_of_conduction_states_at_300_K_per_cm3": 5e+21, "conduction_bottom_at": "zone-boundary point k = (1, 0, 0)", "distance_to_the_next_conduction_band_eV": 0.0, "hole_mass_mₑ": 29, "hole_masses_by_direction_mₑ": {"along b": 14, "at 14° from the normal to the bc plane": 34, "at 14° from c": "over 50"}, "hole_density_of_states_mass_mₑ": 17, "effective_density_of_valence_states_at_300_K_per_cm3": 1.7e+21, "valence_top_at": "Γ", "distance_to_the_next_valence_band_eV": 0.0}, "structure": {"cell": {"a": 17.396, "b": 6.557, "c": 12.321, "beta": 119.72}, "sites": [["K", "8f", 0.0723, 0.24, 0.1222], ["K", "8f", 0.1717, 0.2554, 0.8235], ["Ti", "8f", 0.1733, 0.3369, 0.5324], ["O", "4e", 0, 0.9783, 0.25], ["O", "8f", 0.0827, 0.3567, 0.5746], ["O", "8f", 0.1064, 0.1474, 0.5673], ["H", "8f", 0.0429, -0.0722, 0.8112], ["F", "8f", 0.0966, 0.3265, 0.3565], ["F", "8f", 0.1636, 0.3693, 0.0232], ["F", "8f", 0.2296, 0.0793, 0.514], ["F", "8f", 0.2339, 0.1384, 0.3016]], "relaxed_in": "r²SCAN", "starting_structure": "a measured one from the Crystallography Open Database"}, "ground_state": {"method": "r²SCAN", "program": "dft", "energy_above_hull_meV_per_atom": 83, "magnetic_order": "none"}, "notes_on_the_results": {"notes": ["The conduction band comes within 0.02 eV of its bottom at Γ too.", "Electrons, whose edge lies at the zone-boundary point k = (1, 0, 0): 81 mₑ at 11° from the normal to the ab plane, 130 at 11° from a and 540 along b, with a harmonic mean of 140. Their band comes within 0.02 eV of that edge at Γ, where the gap counts as direct. Their density-of-states mass, with all bands and valleys, is 34.2 mₑ. At the edge's own wavevector, the next band lies 0.02 eV higher. Among the states within 0.1 eV of the edge, that vertical distance falls to zero.", "Holes, whose edge lies at Γ: 14.1 mₑ along b, 34.0 at 14° from the normal to the bc plane and 660 at 14° from c, with a harmonic mean of 29.4. Their density-of-states mass, with all bands and valleys, is 16.9 mₑ. At the edge's own wavevector, the next band lies 0.04 eV lower. Among the states within 0.1 eV of the edge, that vertical distance falls to zero.", "HSE06 puts the valence top at zone-boundary point k = (1, 0, 0), so the holes' masses may differ from these.", "The interpolation failed our checks on a uniform k-mesh of 108 points, so these masses are from one of 756, with any finer points near the band edges.", "A check of the slopes at some points suggests that the interpolation makes the electrons about 12% too heavy.", "The remaining notes are on the crystal's structure and ground state.", "The crystal's relaxation moved far from the starting structure."], "on_the_method": {"known_error": "We have no test on bands as narrow as its electrons' and holes', whose masses depend strongly on the functional, and whose real carriers often hop as small polarons."}}, "run_times": {"this_property": ["r²SCAN single point with band energies, 15 runs (42 atoms, 24 k-points): from 9 s (bands at 1 k-point) to 1.9 min (bands at 792 k-points) on 16 vCPUs (AMD EPYC), summing to 13 min.", "BoltzTraP2, band interpolation and Boltzmann transport, 3 runs (42 atoms, 12 bands): from 4 s (40 irreducible k-points) to 23 s (1,042 irreducible k-points) on 4 vCPUs (AMD EPYC), summing to 31 s.", "Together these used 3.4 vCPU-hours."]}}